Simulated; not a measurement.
{"formula": "BaS4O13", "space_group": "C2/c", "property": "infrared spectrum", "method": {"name": "r²SCAN, from the harmonic vibrations at Γ and the Born charges", "program": "dft", "known_error": "In our tests of r²SCAN on 200 measured infrared and Raman lines of 41 crystals, half of the frequencies were within 1.6% and nine in ten within 7%, soft ones worst, but no intensity was compared with a measurement."}, "notes": ["By symmetry, the optical modes are 26Ag + 28Bg, seen in Raman spectra alone; and 25Au + 26Bu, seen in infrared spectra alone.", "Only a few kinds of bond are examined in naming a mode's motion, so it may also stretch others.", "The lines are at their harmonic, transverse frequencies. Stability away from Γ wasn't calculated. Intensities are areas, averaged over directions and for a mole of the formula as it's written. A relative one has the largest as 100, and is null where symmetry forbids the line. Brackets give the direction of the field that is absorbed. Only the main shares of the kinetic energy are given.", "The remaining notes are on the crystal's structure and ground state.", "The gap in r²SCAN is typically 20 to 30% too narrow, by our tests."], "caution": "Some of these results are doubtful; see the notes after them.", "values": {"infrared_active_lines": 51, "strongest_line_cm-1": 1397, "its_intensity_km_per_mol": 1218, "total_intensity_km_per_mol": 9929, "highest_polar_longitudinal_frequency_cm-1": 1440, "lines": [{"frequency_cm-1": 46, "symmetry": "Ag", "relative_intensity": null, "raman_active": true, "kinetic_energy": "O 65%, S 34%", "motion": "shifts SO₃ groups"}, {"frequency_cm-1": 49, "symmetry": "Bu (⊥ b)", "relative_intensity": 0, "raman_active": false, "kinetic_energy": "O 71%, S 26%"}, {"frequency_cm-1": 54, "symmetry": "Ag", "relative_intensity": null, "raman_active": true, "kinetic_energy": "Ba 54%, O 33%"}, {"frequency_cm-1": 57, "symmetry": "Bg", "relative_intensity": null, "raman_active": true, "kinetic_energy": "O 55%, S 32%"}, {"frequency_cm-1": 62, "symmetry": "Bg", "relative_intensity": null, "raman_active": true, "kinetic_energy": "Ba 47%, O 36%, S 17%"}, {"frequency_cm-1": 68, "symmetry": "Au (∥ b)", "relative_intensity": 1, "raman_active": false, "kinetic_energy": "O 65%, Ba 18%, S 17%"}, {"frequency_cm-1": 71, "symmetry": "Bg", "relative_intensity": null, "raman_active": true, "kinetic_energy": "O 77%"}, {"frequency_cm-1": 74, "symmetry": "Bg", "relative_intensity": null, "raman_active": true, "kinetic_energy": "O 42%, Ba 38%, S 20%"}, {"frequency_cm-1": 81, "symmetry": "Ag", "relative_intensity": null, "raman_active": true, "kinetic_energy": "O 68%, S 27%"}, {"frequency_cm-1": 88, "symmetry": "Au (∥ b)", "relative_intensity": 0, "raman_active": false, "kinetic_energy": "O 80%, S 19%"}, {"frequency_cm-1": 92, "symmetry": "Bu (⊥ b)", "relative_intensity": 4, "raman_active": false, "kinetic_energy": "O 45%, Ba 38%, S 16%"}, {"frequency_cm-1": 93, "symmetry": "Au (∥ b)", "relative_intensity": 3, "raman_active": false, "kinetic_energy": "O 73%"}, {"frequency_cm-1": 95, "symmetry": "Bg", "relative_intensity": null, "raman_active": true, "kinetic_energy": "O 69%, Ba 18%"}, {"frequency_cm-1": 99, "symmetry": "Bu (⊥ b)", "relative_intensity": 3, "raman_active": false, "kinetic_energy": "O 63%, Ba 24%"}, {"frequency_cm-1": 99, "symmetry": "Ag", "relative_intensity": null, "raman_active": true, "kinetic_energy": "O 73%, S 24%"}, {"frequency_cm-1": 101, "symmetry": "Bg", "relative_intensity": null, "raman_active": true, "kinetic_energy": "O 60%, S 20%, Ba 20%"}, {"frequency_cm-1": 103, "symmetry": "Au (∥ b)", "relative_intensity": 0, "raman_active": false, "kinetic_energy": "O 72%, S 28%", "motion": "shifts SO₃ groups"}, {"frequency_cm-1": 107, "symmetry": "Bg", "relative_intensity": null, "raman_active": true, "kinetic_energy": "O 73%, S 22%", "motion": "shifts SO₃ groups"}, {"frequency_cm-1": 107, "symmetry": "Bu (⊥ b)", "relative_intensity": 0, "raman_active": false, "kinetic_energy": "O 87%", "motion": "turns SO₃ groups"}, {"frequency_cm-1": 110, "symmetry": "Bu (⊥ b)", "relative_intensity": 8, "raman_active": false, "kinetic_energy": "Ba 51%, O 35%"}, {"frequency_cm-1": 110, "symmetry": "Ag", "relative_intensity": null, "raman_active": true, "kinetic_energy": "O 97%", "motion": "turns SO₃ groups"}, {"frequency_cm-1": 114, "symmetry": "Bg", "relative_intensity": null, "raman_active": true, "kinetic_energy": "O 69%, Ba 20%"}, {"frequency_cm-1": 116, "symmetry": "Bu (⊥ b)", "relative_intensity": 2, "raman_active": false, "kinetic_energy": "O 81%"}, {"frequency_cm-1": 121, "symmetry": "Bu (⊥ b)", "relative_intensity": 2, "raman_active": false, "kinetic_energy": "O 79%"}, {"frequency_cm-1": 124, "symmetry": "Au (∥ b)", "relative_intensity": 7, "raman_active": false, "kinetic_energy": "O 49%, Ba 36%"}, {"frequency_cm-1": 125, "symmetry": "Ag", "relative_intensity": null, "raman_active": true, "kinetic_energy": "O 45%, Ba 35%, S 19%"}, {"frequency_cm-1": 127, "symmetry": "Bg", "relative_intensity": null, "raman_active": true, "kinetic_energy": "O 64%, Ba 20%, S 16%"}, {"frequency_cm-1": 156, "symmetry": "Au (∥ b)", "relative_intensity": 0, "raman_active": false, "kinetic_energy": "O 90%", "motion": "bends S₂O₇ groups"}, {"frequency_cm-1": 169, "symmetry": "Bu (⊥ b)", "relative_intensity": 2, "raman_active": false, "kinetic_energy": "O 91%"}, {"frequency_cm-1": 172, "symmetry": "Ag", "relative_intensity": null, "raman_active": true, "kinetic_energy": "O 78%, S 21%", "motion": "bends S₂O₇ groups"}, {"frequency_cm-1": 176, "symmetry": "Au (∥ b)", "relative_intensity": 0, "raman_active": false, "kinetic_energy": "O 82%, S 17%"}, {"frequency_cm-1": 179, "symmetry": "Ag", "relative_intensity": null, "raman_active": true, "kinetic_energy": "O 96%", "motion": "bends S₂O₇ groups"}, {"frequency_cm-1": 184, "symmetry": "Bg", "relative_intensity": null, "raman_active": true, "kinetic_energy": "O 90%"}, {"frequency_cm-1": 235, "symmetry": "Bu (⊥ b)", "relative_intensity": 22, "raman_active": false, "kinetic_energy": "O 61%, S 38%"}, {"frequency_cm-1": 245, "symmetry": "Au (∥ b)", "relative_intensity": 3, "raman_active": false, "kinetic_energy": "O 82%, S 18%"}, {"frequency_cm-1": 245, "symmetry": "Bg", "relative_intensity": null, "raman_active": true, "kinetic_energy": "O 66%, S 32%"}, {"frequency_cm-1": 249, "symmetry": "Ag", "relative_intensity": null, "raman_active": true, "kinetic_energy": "O 84%, S 16%"}, {"frequency_cm-1": 252, "symmetry": "Ag", "relative_intensity": null, "raman_active": true, "kinetic_energy": "O 87%"}, {"frequency_cm-1": 253, "symmetry": "Au (∥ b)", "relative_intensity": 5, "raman_active": false, "kinetic_energy": "O 89%"}, {"frequency_cm-1": 259, "symmetry": "Bu (⊥ b)", "relative_intensity": 0, "raman_active": false, "kinetic_energy": "O 87%"}, {"frequency_cm-1": 259, "symmetry": "Bg", "relative_intensity": null, "raman_active": true, "kinetic_energy": "O 86%"}, {"frequency_cm-1": 296, "symmetry": "Bg", "relative_intensity": null, "raman_active": true, "kinetic_energy": "O 91%", "motion": "turns SO₃ groups"}, {"frequency_cm-1": 297, "symmetry": "Au (∥ b)", "relative_intensity": 1, "raman_active": false, "kinetic_energy": "O 89%"}, {"frequency_cm-1": 297, "symmetry": "Bu (⊥ b)", "relative_intensity": 0, "raman_active": false, "kinetic_energy": "O 91%", "motion": "turns SO₃ groups"}, {"frequency_cm-1": 298, "symmetry": "Ag", "relative_intensity": null, "raman_active": true, "kinetic_energy": "O 88%"}, {"frequency_cm-1": 340, "symmetry": "Ag", "relative_intensity": null, "raman_active": true, "kinetic_energy": "O 78%, S 22%", "motion": "bends S₂O₇ groups"}, {"frequency_cm-1": 344, "symmetry": "Au (∥ b)", "relative_intensity": 5, "raman_active": false, "kinetic_energy": "O 79%, S 21%", "motion": "bends S₂O₇ groups"}, {"frequency_cm-1": 393, "symmetry": "Bu (⊥ b)", "relative_intensity": 4, "raman_active": false, "kinetic_energy": "O 94%", "motion": "bends S₂O₇ groups"}, {"frequency_cm-1": 394, "symmetry": "Bg", "relative_intensity": null, "raman_active": true, "kinetic_energy": "O 96%", "motion": "bends S₂O₇ groups"}, {"frequency_cm-1": 399, "symmetry": "Au (∥ b)", "relative_intensity": 2, "raman_active": false, "kinetic_energy": "O 93%", "motion": "bends S₂O₇ groups"}, {"frequency_cm-1": 403, "symmetry": "Ag", "relative_intensity": null, "raman_active": true, "kinetic_energy": "O 94%", "motion": "bends S₂O₇ groups"}, {"frequency_cm-1": 443, "symmetry": "Bu (⊥ b)", "relative_intensity": 66, "raman_active": false, "kinetic_energy": "O 69%, S 31%", "motion": "bends S₂O₇ groups"}, {"frequency_cm-1": 462, "symmetry": "Bg", "relative_intensity": null, "raman_active": true, "kinetic_energy": "O 73%, S 27%", "motion": "bends S₂O₇ groups"}, {"frequency_cm-1": 485, "symmetry": "Au (∥ b)", "relative_intensity": 22, "raman_active": false, "kinetic_energy": "O 86%", "motion": "bends S₂O₇ groups"}, {"frequency_cm-1": 488, "symmetry": "Ag", "relative_intensity": null, "raman_active": true, "kinetic_energy": "O 89%", "motion": "bends S₂O₇ groups"}, {"frequency_cm-1": 493, "symmetry": "Bu (⊥ b)", "relative_intensity": 23, "raman_active": false, "kinetic_energy": "O 83%, S 17%", "motion": "bends S₂O₇ groups"}, {"frequency_cm-1": 494, "symmetry": "Bg", "relative_intensity": null, "raman_active": true, "kinetic_energy": "O 78%, S 22%"}, {"frequency_cm-1": 521, "symmetry": "Au (∥ b)", "relative_intensity": 52, "raman_active": false, "kinetic_energy": "O 59%, S 41%", "motion": "bends SO₃ groups"}, {"frequency_cm-1": 522, "symmetry": "Bu (⊥ b)", "relative_intensity": 0, "raman_active": false, "kinetic_energy": "O 70%, S 30%"}, {"frequency_cm-1": 525, "symmetry": "Ag", "relative_intensity": null, "raman_active": true, "kinetic_energy": "O 57%, S 43%", "motion": "bends SO₃ groups"}, {"frequency_cm-1": 525, "symmetry": "Bg", "relative_intensity": null, "raman_active": true, "kinetic_energy": "O 80%, S 20%"}, {"frequency_cm-1": 531, "symmetry": "Ag", "relative_intensity": null, "raman_active": true, "kinetic_energy": "O 82%, S 18%", "motion": "bends SO₃ groups"}, {"frequency_cm-1": 535, "symmetry": "Bu (⊥ b)", "relative_intensity": 5, "raman_active": false, "kinetic_energy": "O 76%, S 24%", "motion": "bends SO₃ groups"}, {"frequency_cm-1": 537, "symmetry": "Au (∥ b)", "relative_intensity": 6, "raman_active": false, "kinetic_energy": "O 81%, S 19%", "motion": "bends SO₃ groups"}, {"frequency_cm-1": 543, "symmetry": "Bg", "relative_intensity": null, "raman_active": true, "kinetic_energy": "O 78%, S 22%", "motion": "bends SO₃ groups"}, {"frequency_cm-1": 545, "symmetry": "Au (∥ b)", "relative_intensity": 2, "raman_active": false, "kinetic_energy": "O 79%, S 21%", "motion": "bends SO₃ groups"}, {"frequency_cm-1": 546, "symmetry": "Bu (⊥ b)", "relative_intensity": 16, "raman_active": false, "kinetic_energy": "O 72%, S 27%", "motion": "bends SO₃ groups"}, {"frequency_cm-1": 550, "symmetry": "Ag", "relative_intensity": null, "raman_active": true, "kinetic_energy": "O 77%, S 22%", "motion": "bends SO₃ groups"}, {"frequency_cm-1": 564, "symmetry": "Bg", "relative_intensity": null, "raman_active": true, "kinetic_energy": "O 73%, S 27%", "motion": "bends S₂O₇ groups"}, {"frequency_cm-1": 576, "symmetry": "Bu (⊥ b)", "relative_intensity": 0, "raman_active": false, "kinetic_energy": "O 73%, S 27%", "motion": "bends S₂O₇ groups"}, {"frequency_cm-1": 584, "symmetry": "Bg", "relative_intensity": null, "raman_active": true, "kinetic_energy": "O 70%, S 30%", "motion": "bends S₂O₇ groups"}, {"frequency_cm-1": 605, "symmetry": "Au (∥ b)", "relative_intensity": 0, "raman_active": false, "kinetic_energy": "O 81%, S 19%", "motion": "bends S₂O₇ groups"}, {"frequency_cm-1": 609, "symmetry": "Ag", "relative_intensity": null, "raman_active": true, "kinetic_energy": "O 82%, S 17%", "motion": "bends S₂O₇ groups"}, {"frequency_cm-1": 625, "symmetry": "Bu (⊥ b)", "relative_intensity": 18, "raman_active": false, "kinetic_energy": "O 83%, S 17%", "motion": "bends S₂O₇ groups"}, {"frequency_cm-1": 632, "symmetry": "Bg", "relative_intensity": null, "raman_active": true, "kinetic_energy": "O 83%, S 17%", "motion": "bends S₂O₇ groups"}, {"frequency_cm-1": 647, "symmetry": "Au (∥ b)", "relative_intensity": 3, "raman_active": false, "kinetic_energy": "O 77%, S 23%", "motion": "bends S₂O₇ groups"}, {"frequency_cm-1": 647, "symmetry": "Ag", "relative_intensity": null, "raman_active": true, "kinetic_energy": "O 77%, S 23%", "motion": "bends S₂O₇ groups"}, {"frequency_cm-1": 718, "symmetry": "Au (∥ b)", "relative_intensity": 13, "raman_active": false, "kinetic_energy": "O 54%, S 46%", "motion": "stretches S–O symmetrically"}, {"frequency_cm-1": 726, "symmetry": "Ag", "relative_intensity": null, "raman_active": true, "kinetic_energy": "O 53%, S 47%", "motion": "stretches S–O symmetrically"}, {"frequency_cm-1": 752, "symmetry": "Bu (⊥ b)", "relative_intensity": 70, "raman_active": false, "kinetic_energy": "O 85%, S 15%", "motion": "stretches S–O antisymmetrically"}, {"frequency_cm-1": 787, "symmetry": "Bg", "relative_intensity": null, "raman_active": true, "kinetic_energy": "O 76%, S 24%", "motion": "stretches S–O antisymmetrically"}, {"frequency_cm-1": 916, "symmetry": "Bg", "relative_intensity": null, "raman_active": true, "kinetic_energy": "O 84%, S 16%", "motion": "stretches S–O"}, {"frequency_cm-1": 917, "symmetry": "Bu (⊥ b)", "relative_intensity": 13, "raman_active": false, "kinetic_energy": "O 84%, S 16%", "motion": "stretches S–O"}, {"frequency_cm-1": 937, "symmetry": "Ag", "relative_intensity": null, "raman_active": true, "kinetic_energy": "O 69%, S 31%", "motion": "stretches S–O"}, {"frequency_cm-1": 942, "symmetry": "Au (∥ b)", "relative_intensity": 53, "raman_active": false, "kinetic_energy": "O 68%, S 32%", "motion": "stretches S–O"}, {"frequency_cm-1": 1092, "symmetry": "Bu (⊥ b)", "relative_intensity": 4, "raman_active": false, "kinetic_energy": "O 96%", "motion": "stretches S–O symmetrically"}, {"frequency_cm-1": 1094, "symmetry": "Au (∥ b)", "relative_intensity": 10, "raman_active": false, "kinetic_energy": "O 95%", "motion": "stretches S–O symmetrically"}, {"frequency_cm-1": 1095, "symmetry": "Bg", "relative_intensity": null, "raman_active": true, "kinetic_energy": "O 95%", "motion": "stretches S–O symmetrically"}, {"frequency_cm-1": 1097, "symmetry": "Ag", "relative_intensity": null, "raman_active": true, "kinetic_energy": "O 94%", "motion": "stretches S–O symmetrically"}, {"frequency_cm-1": 1196, "symmetry": "Bu (⊥ b)", "relative_intensity": 0, "raman_active": false, "kinetic_energy": "O 72%, S 28%", "motion": "stretches S–O"}, {"frequency_cm-1": 1200, "symmetry": "Bg", "relative_intensity": null, "raman_active": true, "kinetic_energy": "O 71%, S 29%", "motion": "stretches S–O"}, {"frequency_cm-1": 1228, "symmetry": "Au (∥ b)", "relative_intensity": 48, "raman_active": false, "kinetic_energy": "O 70%, S 30%", "motion": "stretches S–O"}, {"frequency_cm-1": 1236, "symmetry": "Ag", "relative_intensity": null, "raman_active": true, "kinetic_energy": "O 69%, S 31%", "motion": "stretches S–O"}, {"frequency_cm-1": 1329, "symmetry": "Ag", "relative_intensity": null, "raman_active": true, "kinetic_energy": "O 55%, S 45%", "motion": "stretches S–O antisymmetrically"}, {"frequency_cm-1": 1332, "symmetry": "Bu (⊥ b)", "relative_intensity": 69, "raman_active": false, "kinetic_energy": "O 55%, S 45%", "motion": "stretches S–O antisymmetrically"}, {"frequency_cm-1": 1336, "symmetry": "Bu (⊥ b)", "relative_intensity": 88, "raman_active": false, "kinetic_energy": "O 55%, S 45%", "motion": "stretches S–O antisymmetrically"}, {"frequency_cm-1": 1341, "symmetry": "Bg", "relative_intensity": null, "raman_active": true, "kinetic_energy": "O 55%, S 45%", "motion": "stretches S–O antisymmetrically"}, {"frequency_cm-1": 1344, "symmetry": "Bg", "relative_intensity": null, "raman_active": true, "kinetic_energy": "O 55%, S 45%", "motion": "stretches S–O antisymmetrically"}, {"frequency_cm-1": 1344, "symmetry": "Au (∥ b)", "relative_intensity": 42, "raman_active": false, "kinetic_energy": "O 55%, S 45%", "motion": "stretches S–O antisymmetrically"}, {"frequency_cm-1": 1356, "symmetry": "Ag", "relative_intensity": null, "raman_active": true, "kinetic_energy": "O 55%, S 45%", "motion": "stretches S–O antisymmetrically"}, {"frequency_cm-1": 1358, "symmetry": "Au (∥ b)", "relative_intensity": 14, "raman_active": false, "kinetic_energy": "O 55%, S 45%", "motion": "stretches S–O antisymmetrically"}, {"frequency_cm-1": 1376, "symmetry": "Ag", "relative_intensity": null, "raman_active": true, "kinetic_energy": "O 54%, S 46%", "motion": "stretches S–O antisymmetrically"}, {"frequency_cm-1": 1395, "symmetry": "Bg", "relative_intensity": null, "raman_active": true, "kinetic_energy": "O 54%, S 46%", "motion": "stretches S–O antisymmetrically"}, {"frequency_cm-1": 1397, "symmetry": "Bu (⊥ b)", "relative_intensity": 100, "raman_active": false, "kinetic_energy": "O 54%, S 46%", "motion": "stretches S–O antisymmetrically"}, {"frequency_cm-1": 1408, "symmetry": "Au (∥ b)", "relative_intensity": 0, "raman_active": false, "kinetic_energy": "O 54%, S 46%", "motion": "stretches S–O antisymmetrically"}]}, "structure": {"cell": {"a": 9.312, "b": 11.847, "c": 9.63, "beta": 98.3}, "sites": [["Ba", "4e", 0, 0.1968, 0.25], ["S", "8f", 0.0964, 0.3274, 0.8821], ["S", "8f", 0.243, 0.0446, 0.5755], ["O", "4e", 0, 0.6092, 0.25], ["O", "8f", 0.0024, 0.2603, 0.9527], ["O", "8f", 0.1292, 0.0152, 0.1293], ["O", "8f", 0.1399, 0.4313, 0.9713], ["O", "8f", 0.157, 0.3938, 0.3257], ["O", "8f", 0.2097, 0.0919, 0.4377], ["O", "8f", 0.2152, 0.2743, 0.8302]], "relaxed_in": "r²SCAN", "starting_structure": "a calculated one from the Materials Project"}, "ground_state": {"method": "r²SCAN", "program": "dft", "energy_above_hull_meV_per_atom": 0, "magnetic_order": "none"}, "notes_on_the_results": {"notes": ["The second strongest line, at 1336 cm⁻¹, is 88% as strong as the strongest, so a small error could make them change places.", "The Born charges, as means over directions and each element's atoms, are 3.02 for Ba, 3.44 for S and −1.29 for O. A line's dipole needn't follow from the mean Born charges, since their principal values run from −3.32 to −0.66 for O."]}, "run_times": {"this_property": ["r²SCAN DFPT Γ-point phonons, permittivity and Born charges with their ground state (36 atoms, 18 k-points, further k-points of its own for the field's response): 80 s on 16 vCPUs (AMD EPYC)."]}}